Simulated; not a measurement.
{"formula": "FeOF", "space_group": "P2_1/c", "property": "relaxed structure and formation energy", "method": {"name": "r²SCAN+U (U = 2.5 eV on Fe)", "program": "dft", "known_error": "On oxides and halides with a U in our tests, it missed measured formation enthalpies by 0.03 eV per atom and volumes by 1% on average. Its competing phases and elements may have used any of our builds. Put on one zero, their energies agreed within 0.13 meV per atom in nine of ten, but about one magnetic run in fifty ended in another state."}, "notes": ["A learned potential took the relaxation's first steps, and DFT finished it. No distortion of lower symmetry was looked for, except any that an order of spins or orbitals brings, so the crystal may be unstable against one.", "The hull is built from a list of measured and predicted phases of these elements, in the same method. Most of those were relaxed by a learned potential and then loosely by DFT, which in a few left the potential's cell as it was.", "The energies of the metals with a U, and of O₂, F₂ and Cl₂, each have a shift that is fitted to measured formation enthalpies.", "In our tests on fluorides of Cr and Co, the method favoured the metal's higher valence by about 0.2 eV per metal atom, which bears on the energy above the hull.", "The formation energy is relative to Fe's fitted energy, O₂'s fitted energy and F₂'s fitted energy.", "In our tests on oxides, the gap in r²SCAN with a U missed measured ones by 0.5 eV on average, and was about as often too wide as too narrow.", "r²SCAN+U can choose the wrong magnetic order, or give one to a crystal that really has none."], "structure": {"cell": {"a": 5.016, "b": 4.632, "c": 5.666, "beta": 91.19}, "sites": [["Fe", "4e", 0.219, 0.0263, 0.1667], ["O", "4e", 0.0817, 0.2257, 0.8891], ["F", "4e", 0.4241, 0.7353, 0.3734]], "relaxed_in": "r²SCAN+U (U = 2.5 eV on Fe)", "before_relaxation": {"source": "a calculated one from the Materials Project", "space_group": "P2_1/c", "cell": {"a": 5.088, "b": 4.684, "c": 5.733, "beta": 91.18}, "sites": [["Fe", "4e", 0.2192, 0.0255, 0.1656], ["O", "4e", 0.0813, 0.2253, 0.8895], ["F", "4e", 0.4248, 0.7347, 0.3733]]}}, "values": {"formation_energy_eV_per_atom": -2.105, "energy_above_hull_meV_per_atom": 14, "band_gap_eV": 2.87, "gap_is_direct": false, "least_direct_gap_eV": 2.91, "density_g_per_cm3": 4.58, "volume_Å3_per_atom": 10.97, "magnetic_order": "antiferromagnetic", "kind_of_order_is_decided_in_this_method": true, "net_moment_μB_per_formula_unit": 0.0, "dimensions_of_bonding": 3, "is_polar": false, "nearest_neighbours_Å": {"Fe–O": 1.85, "Fe–F": 2.05}, "neighbours": {"Fe": "3 O (1 at 1.85, 1 at 1.93 and 1 at 1.94 Å) and 3 F (2 at 2.05 and 1 at 2.31 Å) [FeO₃F₃ octahedron, uneven bonds, angles 76 to 102°]", "O": "3 Fe (1 at 1.85, 1 at 1.93 and 1 at 1.94 Å)", "F": "3 Fe (2 at 2.05 and 1 at 2.31 Å, the nearest two 133° apart)"}, "shortest_distances_of_other_pairs_Å": {"Fe–Fe": 2.88}, "lowest_mixture_of_other_formulas": [{"formula": "Fe2O3", "space_group": "R-3c", "share_of_atoms": 0.556, "formation_energy_eV_per_atom": -1.703, "structure_is_from": "the Materials Project"}, {"formula": "FeF3", "space_group": "R-3c", "share_of_atoms": 0.444, "formation_energy_eV_per_atom": -2.638, "structure_is_from": "the Materials Project"}], "energy_above_that_mixture_meV_per_atom": 14}, "measured": ["Measured on FeOF (rutile, P42/mnm): density 4.55 g/cm³ (single crystal, X-ray density, X-ray cell).", "Measured on FeOF (rutile, P42/mnm): density 4.53 g/cm³ (directly observed density).", "Measured on FeOF (rutile, P42/mnm): density 4.58 g/cm³ (X-ray density, X-ray cell)."], "notes_on_the_results": {"notes": ["Through its 3 O and 3 F, Fe shares edges with 2 Fe, and corners with 8 Fe (Fe–O/F–Fe 122 to 136°).", "Another structure of this formula, one from the Materials Project in space group P4_2/m, lies 12 meV per atom below the crystal. That structure has a formation energy of −2.116 eV per atom and 10.9 Å³ per atom, and is listed with 12 atoms in its primitive cell. On its own mesh of k-points, that structure's gap is 2.8 eV in r²SCAN+U (a full calculation may find another magnetic order, and a gap that differs by about 1 eV).", "Occupations of the d shells' natural orbitals, out of 1 for each spin, with U = 2.5 eV on Fe: Fe, majority 1.00, 0.99 × 4 and minority 0.25, 0.23, 0.13, 0.12, 0.07.", "The band gap is indirect, from the zone-boundary point k = (0, 0.5, 0) to the zone-boundary point k = (0.5, 0, 0). The least direct gap lies at the zone-boundary point k = (0.5, 0.5, 0). Here k is in the reciprocal axes of the conventional cell."]}, "run_times": {"relaxation_and_ground_state": ["The learned potential PET-OMat, first guess at the structure, which DFT may not use (12 atoms): 9 s on 4 vCPUs (Intel Xeon).", "r²SCAN+U single point, 14 runs: from 6 s (12 atoms, 72 k-points, light settings) to 20 s (12 atoms, 72 k-points, spin-polarised, light settings) on 4 vCPUs (AMD EPYC), summing to 3.0 min.", "r²SCAN+U single point, 6 runs (spin-polarised): from 6 s (24 atoms, 36 k-points, light settings) to 34 s (12 atoms, 300 k-points) on 16 vCPUs, summing to 71 s.", "r²SCAN+U relaxation, 2 runs (12 atoms, 72 k-points, spin-polarised): 8 s (5 steps) and 12 s (7 steps) on 16 vCPUs (AMD EPYC).", "r²SCAN+U single point with band energies, 2 runs (12 atoms, 300 k-points, spin-polarised): 21 s (bands at 198 k-points) and 21 s (bands at 52 k-points) on 16 vCPUs (AMD EPYC).", "Together these used 48 vCPU-minutes."]}}